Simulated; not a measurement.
{"formula": "Ba3SnTeS4", "space_group": "Cmcm", "property": "point defect", "of": {"defect": "N on Te's site"}, "method": {"name": "r²SCAN+rVV10 supercell at one k-point, searched from several starting structures in PBEsol, corrected for its size, and set against HSE06's band edges", "program": "VASP 6.6.1, with our DFT code for the band edges and the permittivity, and pydefect 0.10.1 for the correction", "known_error": "Twenty-four acceptors' levels were 0.26 eV from measured ones on average, and mostly too deep; formation energies were 0.5 eV off for Schottky and Frenkel pairs, nearly all in halides, and a like calculation of neutral oxygen vacancies was 0.8 eV off."}, "notes": ["Charges from +3 to −1 were calculated, in a supercell of 54 atoms whose images lie 9.8 Å apart. There, at one mean-value k-point, away from Γ, VASP relaxed 19 defect structures with PBEsol, and then, with r²SCAN+rVV10, the best at each charge that the defect held. A relaxation stops, often at its first step in the second functional, once it is predicted to gain under 4 meV more in the first or 8 meV in the second, and that gain is counted. One that runs out of steps may have up to 50 meV left. The size correction (after Kumagai and Oba) uses a static permittivity of 13 to 27 by axis.", "The remaining notes are on the crystal's structure and ground state.", "The gap in r²SCAN+rVV10 is typically 20 to 30% too narrow, by our tests.", "With spin–orbit coupling a gap in r²SCAN+rVV10 is usually too narrow, so it needn't be nearer the real one than the gap without."], "caution": "Some of these results are doubtful; see the notes after them.", "structure": {"cell": {"a": 6.968, "b": 16.442, "c": 9.795}, "sites": [["Ba", "4c", 0, 0.0498, 0.25], ["Ba", "8f", 0, 0.3456, 0.0164], ["Sn", "4c", 0, 0.8162, 0.25], ["Te", "4c", 0, 0.504, 0.25], ["S", "8f", 0, 0.1068, 0.5475], ["S", "8g", 0.2264, 0.2313, 0.25]], "relaxed_in": "r²SCAN+rVV10", "starting_structure": "a calculated one from the Open Quantum Materials Database"}, "values": {"stable_charges": null, "transition_levels": null, "formation_energy_with_fermi_level_at_valence_band_top_eV": null, "formation_energy_with_fermi_level_in_mid_gap_eV": null}, "ground_state": {"method": "r²SCAN+rVV10", "program": "our DFT code", "energy_above_hull_meV_per_atom": 10, "magnetic_order": "none"}, "notes_on_the_results": {"notes": ["The band edges are HSE06's, by our DFT code, 2.8 eV apart. Aligned by the mean electrostatic potential, HSE06's valence-band top lies 0.31 eV below r²SCAN+rVV10's, and its conduction-band bottom 0.21 eV above r²SCAN+rVV10's, whose gap is 2.23 eV with the supercell's settings. These values leave out spin–orbit coupling, which narrows the ground state's gap by 0.13 eV. Unless it is said below, a deep level stays put while those edges move, so its depth changes by that edge's shift.", "The defect's levels aren't settled, since at a charge of +3 the whole cell rearranged. Started from the same rearrangement, the perfect supercell gains nothing that matters in PBEsol, so the rearrangement is the defect's own, and reaches too far for this cell.", "The study goes on without counting those runs of the defect, so none of the numbers below is settled. As the Fermi level rises through the gap, the defect's charge goes from +3 to +1, then 0, then −1. (+3/+1) isn't settled: at a charge of +2, its electron might trap itself in so polar a crystal, and no distortion that would trap it was calculated. Whatever that state's energy, the charges +3 and +1 cross 0.27 eV above the valence-band top and 2.49 eV below the conduction-band bottom. The charge of +1 may not be stable at all, since the state at a charge of +2 may lie lower. (+1/0) isn't settled: it comes out 0.29 eV above the valence-band top and 2.47 eV below the conduction-band bottom, but would move towards the trapped hole's level by as much as that one is too deep. The crossing (+1/−1) doesn't depend on that, and lies 0.84 eV above the valence-band top. (0/−1) lies 1.39 eV above the valence-band top and 1.37 eV below the conduction-band bottom: its hole traps itself on and around one S (one with 4 Ba, 1 N and 1 Sn neighbours). That comes from the closed shell's own orbital, counted from the band edge, which avoids the self-interaction that spreads such a carrier. This level moves with that edge, so HSE06's shift is no part of its depth. A missing state could only deepen the acceptor level.", "At a charge of −1, it has 1 S at 1.74 Å, 1 Sn at 2.04 Å and 2 Ba at 2.68 to 3.15 Å, where Te had 6 Ba at 3.47 to 3.60 Å and 2 S at 4.19 Å (of which 4 Ba are now 4.95 to 6.88 Å away and 2 S are now 6.86 to 7.35 Å away), and lies 4.1 Å off the site, and one S atom has moved 4.4 Å towards the defect's site. At a charge of +1, it has 1 S at 1.74 Å, 1 Sn at 2.04 Å and 2 Ba at 2.65 to 3.30 Å, where Te had 6 Ba at 3.47 to 3.60 Å and 2 S at 4.19 Å (of which 4 Ba are now 5.26 to 7.34 Å away and 2 S are now 6.97 to 7.19 Å away), and lies 4.1 Å off the site, and one S atom has moved 1.2 Å towards the defect's site. At a charge of +3, it has 1 Te at 1.92 Å and 2 Ba at 2.68 to 2.73 Å, where Te had 6 Ba at 3.47 to 3.60 Å and 2 S at 4.19 Å (of which 4 Ba are now 4.92 to 5.35 Å away and 2 S are now 5.28 to 5.42 Å away), and lies 3.4 Å off the site, and 2 S atoms have moved 0.8 to 1.0 Å off their sites. At a charge of 0 the defect has the trapped hole. 40% of its orbital is on one S, with 30% on one N nearby. The S's bond to N, of 1.74 Å, shortens by 0.08 Å, its bond to Sn, of 2.96 Å, lengthens by 0.04 Å, and its 4 bonds to Ba, of 3.08 to 3.27 Å, lengthen by between 0.04 and 0.41 Å.", "Formation energy, not settled: 3.78 eV with the Fermi level in mid-gap (2.96 eV at the valence-band top and 2.42 eV at the conduction-band bottom), under the conditions of growth that favour the defect most, with chemical potentials, counted from the elements at 0 K, of −1.03 eV for N and −0.33 eV for Te, in equilibrium with N₂ gas at 1000 K and 1 bar, solid BaS from the Materials Project, solid Ba₇Sn₃S₁₃ from the Materials Project, solid Ba₂SnTe₂S₂ (structure by analogy) and solid BaSnS₂ from the Materials Project. These energies put the crystal 10 meV per atom above its competing phases of other formulas, which is within the functional's error, so it is taken as level with them, which narrows the chemical potentials' range or fixes them.", "At a charge of 0 the defect can capture an electron from the conduction-band bottom, which frees 1.37 eV. Its luminescence isn't settled, since its levels aren't, so these numbers are only for information. The atoms then move, by 8.4 amu^½ Å in mass-weighted distance, and give 0.59 eV to phonons, so the emission peaks at 0.78 eV. Of that relaxation, 0.17 eV is the correction for the cell's size, mostly for the ions' polarisation beyond it. The motion and its forces are only those within the cell. By the forces that set off that motion, the phonons' mean energy is 50 meV, and so the Huang–Rhys factor is 12. That makes the band 0.41 eV wide at half its height in the cold, and 0.47 eV at 300 K. The two states' parabolas cross 0.25 eV up, which is the classical barrier to capture without light. Any error in HSE06's gap passes into these energies.", "At a charge of +3 and +1 at least one starting structure didn't settle, or rearranged the whole cell, and is left out.", "These further numbers aren't settled. Another state at a charge of +3 isn't counted, since the whole cell rearranged. A state at a charge of +2 isn't counted, since this method can't put a further, loosely held hole on the same footing as the trapped first one. If they are counted, then by r²SCAN+rVV10's own states, at +3, +2, +1, 0 and −1, without the trapped one, (+3/+2) lies 0.72 eV above the valence-band top, and (+2/0) lies 0.75 eV above the valence-band top.", "At a charge of −1, +1 and +3 it has moved so far that it is really an interstitial beside a vacancy. Only the nearest neighbours are listed, so longer bonds may be left out."]}, "run_times": {"this_property": ["Our DFT code, r²SCAN single point, 2 runs (18 atoms): 21 s (72 k-points) and 22 s (24 k-points) on 4 vCPUs (AMD EPYC).", "Our DFT code, r²SCAN single point with band energies (18 atoms, 24 k-points, bands at 49 k-points): 18 s on 16 vCPUs (AMD EPYC).", "Our DFT code, r²SCAN single point with band energies (18 atoms, 24 k-points, bands at 8 k-points): 21 s on 4 vCPUs (AMD EPYC).", "Our DFT code, HSE06 single point (18 atoms, 32 k-points): 1.9 min on 32 vCPUs (Intel Xeon).", "Our DFT code, r²SCAN single point with band energies (18 atoms, 45 k-points, bands at 4 k-points): 22 s on 4 vCPUs (Intel Xeon).", "Our DFT code, r²SCAN DFPT Γ-point phonons, permittivity and Born charges with their ground state (18 atoms, 36 k-points, further k-points of its own for the field's response): 56 s on 16 vCPUs (AMD EPYC).", "Our DFT code, r²SCAN DFPT Γ-point phonons with their ground state (18 atoms, 120 k-points): 73 s on 16 vCPUs (AMD EPYC).", "pydefect, finite-size charge corrections, 29 runs: 2 to 4 s each on 4 vCPUs (AMD EPYC), summing to 80 s.", "Its runs, timed or not, include those on the perfect crystal, and any on an element, but not those behind its hull of competing phases."]}}